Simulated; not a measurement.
{"formula": "BaCuO2", "space_group": "P4/mmm", "property": "relaxed structure and formation energy", "method": {"name": "r²SCAN", "program": "dft", "known_error": "On oxides and halides in our tests, it missed measured formation enthalpies by 0.07 eV per atom and volumes by 1% on average. Its competing phases and elements may have used any of our builds. Put on one zero, their energies agreed within 0.13 meV per atom in nine of ten, but about one magnetic run in fifty ended in another state."}, "notes": ["A learned potential took the relaxation's first steps, and DFT finished it. No distortion of lower symmetry was looked for, except any that an order of spins or orbitals brings, so the crystal may be unstable against one.", "The hull is built from a list of measured and predicted phases of these elements, in the same method. Most of those were relaxed by a learned potential and then loosely by DFT, which in a few left the potential's cell as it was.", "In our tests the cohesive energies of 22 transition metals missed by 0.4 eV per atom on average, and a compound carries its elements' errors in proportion.", "The formation energy is relative to bcc Ba, fcc Cu and O₂ molecules.", "The relaxed crystal is itself among the listed phases, one from the Materials Project.", "Without a U, r²SCAN can turn an insulating oxide or halide with moments into a metal.", "r²SCAN can give a metal moments that are too large, or that the real one lacks, and can choose the wrong order."], "caution": "Some of these results are doubtful; see the notes after them.", "structure": {"cell": {"a": 3.97, "c": 3.826}, "sites": [["Ba", "1a", 0, 0, 0], ["Cu", "1d", 0.5, 0.5, 0.5], ["O", "2e", 0, 0.5, 0.5]], "relaxed_in": "r²SCAN", "before_relaxation": {"source": "a calculated one from the Alexandria database", "space_group": "P4/mmm", "cell": {"a": 4.025, "c": 3.877}, "sites": [["Ba", "1a", 0, 0, 0], ["Cu", "1d", 0.5, 0.5, 0.5], ["O", "2e", 0, 0.5, 0.5]]}}, "values": {"formation_energy_eV_per_atom": -1.798, "energy_above_hull_meV_per_atom": 66, "cohesive_energy_eV_per_atom": 4.7, "band_gap_eV": 0.0, "states_at_fermi_level_per_eV_per_atom": 0.09, "unenhanced_sommerfeld_coefficient_mJ_per_K2_per_mol_of_atoms": 0.21, "density_g_per_cm3": 6.41, "volume_Å3_per_atom": 15.07, "magnetic_order": "antiferromagnetic", "kind_of_order_is_decided_in_this_method": true, "net_moment_μB_per_formula_unit": 0.0, "dimensions_of_bonding": 3, "is_polar": false, "nearest_neighbours_Å": {"Cu–O": 1.98, "Ba–O": 2.76}, "neighbours": {"Ba": "8 O at 2.76 Å [distorted BaO₈ cube]", "Cu": "4 O at 1.98 Å [CuO₄ square]", "O": "2 Cu at 1.98 Å (180° apart) and 4 Ba at 2.76 Å"}, "shortest_distances_of_other_pairs_Å": {"Ba–Cu": 3.4, "Ba–Ba": 3.83, "Cu–Cu": 3.83}, "lowest_mixture_of_other_formulas": [{"formula": "Ba2CuO3", "space_group": "Immm", "share_of_atoms": 0.5, "formation_energy_eV_per_atom": -2.188, "structure_is_from": "the Materials Project"}, {"formula": "BaCu2O3", "space_group": "Pmmn", "share_of_atoms": 0.5, "formation_energy_eV_per_atom": -1.489, "structure_is_by_analogy": true}], "energy_above_that_mixture_meV_per_atom": 40}, "notes_on_the_results": {"notes": ["The states at the Fermi level are averaged over about 0.1 eV. Its bands overlap so little that this average may be what gives it most of them, so they and the Sommerfeld coefficient are only rough.", "Through its 8 O, Ba shares faces with 2 Ba, edges with 4 Ba and 8 Cu, and corners with 8 Ba. Through its 4 O, Cu shares edges with 8 Ba, and corners with 4 Cu (Cu–O–Cu 180°).", "The crystal lies 66 meV per atom above another structure of this formula, one from the Materials Project in space group Cmcm. That structure has a formation energy of −1.864 eV per atom and 16.5 Å³ per atom, and is listed with 8 atoms in its primitive cell. On its own mesh of k-points, that structure's gap is 1.0 eV in r²SCAN (a full calculation may find another magnetic order, and a gap that differs by about 1 eV).", "Any gap is under 0.05 eV, as the valence and conduction bands touch or nearly do."]}, "run_times": {"relaxation_and_ground_state": ["The learned potential PET-MAD, first guess at the structure, which DFT may not use (4 atoms): 15 s on 4 vCPUs (AMD EPYC).", "r²SCAN single point, 10 runs: from 4 s (4 atoms, 432 k-points, light settings) to 11 s (8 atoms, 6×6×6 k-mesh, spin-polarised, light settings) on 4 vCPUs (AMD EPYC), summing to 79 s.", "r²SCAN single point (8 atoms, 12×12×12 k-mesh, spin-polarised): 15 s on 16 vCPUs (AMD EPYC).", "r²SCAN relaxation, 2 runs (4 atoms, 588 k-points, spin-polarised, 4 steps): 12 to 15 s each on 4 vCPUs (AMD EPYC).", "r²SCAN relaxation, 7 runs (spin-polarised, 4 steps): from 11 s (4 atoms, 3,528 k-points) to 22 s (8 atoms, 12×12×12 k-mesh) on 16 vCPUs (AMD EPYC), summing to 1.8 min.", "r²SCAN single point with band energies, 4 runs (8 atoms, 12×12×12 k-mesh, spin-polarised): from 14 s (bands at 21 k-points) to 31 s (bands at 569 k-points) on 16 vCPUs (AMD EPYC), summing to 81 s.", "Together these used 63 vCPU-minutes."]}}